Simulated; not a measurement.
{"formula": "Nb7S8", "space_group": "P3m1", "property": "surface energy and work function", "of": {"face": "(1 0 -1 0)", "terminations": ["2 S, with Nb at 0.65 Å beneath it as cut", "2 S, with 2 Nb at 0.84 Å beneath it as cut"]}, "method": {"name": "r²SCAN on a slab", "program": "dft", "known_error": "In our r²SCAN tests, work functions were 0.2 eV too low on average and up to 0.7 (37 faces of 16 crystals), and five elements' mean surface energies within 21% of measurement; compounds' are untested."}, "notes": ["The surface stress is rough: in our test on one face of a metal, it went from 0.8 to 1.9 N/m with the mesh and the thickness.", "The cut breaks 16.2 Nb–S (2.49 to 2.62 Å) and 9.3 Nb–Nb (2.86 to 3.41 Å) bonds per nm², for the two new faces together.", "The slab's two sides differ, so its energy and stress are their means, and any pair of numbers is in the order of the terminations.", "The slab is bare and stoichiometric. A learned potential (PET-OMat) chose its cut and starting positions, from which r²SCAN relaxed it, with its middle held. A reconstruction may have been missed, and no other thickness was tried."], "caution": "Some of these results are doubtful; see the notes after them.", "values": {"mean_surface_energy_J_per_m2": 1.1, "work_function_eV": [4.66, 4.24], "mean_tensile_surface_stress_averaged_over_directions_N_per_m": 0.2, "outer_atoms_move_out_from_slab_middle_A": [{"S": -0.16}, {"S": -0.03}]}, "structure": {"cell": {"a": 6.782, "c": 6.372}, "sites": [["Nb", "1a", 0, 0, 0], ["Nb", "3d", 0.473, 0.527, 0.4922], ["Nb", "3d", 0.526, 0.474, 0.9913], ["S", "1b", "1/3", "2/3", 0.2005], ["S", "1c", "2/3", "1/3", 0.6973], ["S", "3d", 0.1636, 0.8364, 0.7522], ["S", "3d", 0.8376, 0.1624, 0.259]], "relaxed_in": "r²SCAN", "starting_structure": "a calculated one from the Materials Project", "slab": {"atoms": 30, "thickness_A": 11.7, "surface_cell": {"a": 6.37, "b": 6.78, "gamma": 90.0}}}, "ground_state": {"method": "r²SCAN", "program": "dft", "energy_above_hull_meV_per_atom": 54, "magnetic_order": "none", "kind_of_order_is_decided_in_this_method": false}, "notes_on_the_results": {"notes": ["Relaxing moves Nb atoms by up to 1.0 Å, so the values are of a face that has rearranged, and may no longer end as it was cut.", "The remaining notes are on the crystal's structure and ground state.", "The magnetic order is undecided, since the lowest states are too close to rank with confidence."]}, "run_times": {"this_property": ["The learned potential PET-OMat, first guess at the structure, which DFT may not use (15 atoms): 9 s on 4 vCPUs (AMD EPYC).", "The learned potential PET-OMat, screening and relaxations of candidate slabs, 3 runs (at most 112 atoms): from 2.5 min to 3.4 min (both of those: 1 face) on 16 vCPUs, summing to 8.6 min.", "r²SCAN relaxation in a fixed cell, 4 runs (36 k-points, cell with vacuum): from 39 s (30 atoms, 5 steps) to 2.1 min (45 atoms, 10 steps) on 16 vCPUs (AMD EPYC), summing to 5.1 min.", "r²SCAN single point (45 atoms, 64 k-points, cell with vacuum): 5 s on one H100 GPU.", "r²SCAN single point, 4 runs: from 14 s (15 atoms, 704 k-points) to 58 s (15 atoms, 1,024 k-points) on 16 vCPUs, summing to 2.1 min.", "r²SCAN single point, 2 runs: 2.7 min (15 atoms, 864 k-points) and 4.3 min (45 atoms, 64 k-points, cell with vacuum) on 4 vCPUs.", "Together these used 4.7 vCPU-hours and 5 s of an H100.", "These runs were for 4 cuts of its faces together."]}}